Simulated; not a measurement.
{"formula": "SrSc2S4", "space_group": "Cmcm", "property": "electric field gradients and quadrupole couplings", "method": {"name": "r²SCAN", "program": "dft", "known_error": "In our tests on 74 crystals, 83 quadrupole couplings of various elements lay typically 10% from the measured ones, and within 25% four times in five, though small ones can be far off."}, "notes": ["The gradients are for atoms at rest. Vzz is the tensor's principal value of largest size. A coupling is the size of eQVzz/h, for the isotope's tabulated quadrupole moment Q (Stone, IAEA, INDC(NDS)-0833, 2021). A site's number counts its element's sites in the structure's order.", "The remaining notes are on the crystal's structure and ground state.", "The gap in r²SCAN is typically 20 to 30% too narrow, by our tests."], "caution": "Some of these results are doubtful; see the notes after them.", "values": {"sites": {"Sr": {"Vzz_1e21_V_per_m2": 4.9, "asymmetry": 0.03, "isotope": "87Sr", "quadrupole_coupling_size_MHz": 36.1, "highest_NQR_line_MHz": 6.02}, "Sc": {"Vzz_1e21_V_per_m2": -2.72, "asymmetry": 0.34, "Vzz_axis": "towards a neighbouring S", "isotope": "45Sc", "quadrupole_coupling_size_MHz": 14.5, "highest_NQR_line_MHz": 3.06}, "S1": {"Vzz_1e21_V_per_m2": -2.99, "asymmetry": 0.85, "isotope": "33S", "quadrupole_coupling_size_MHz": 5.02, "highest_NQR_line_MHz": 2.79}, "S2": {"Vzz_1e21_V_per_m2": -2.71, "asymmetry": 0.2, "isotope": "33S", "quadrupole_coupling_size_MHz": 4.55, "highest_NQR_line_MHz": 2.29}, "S3": {"Vzz_1e21_V_per_m2": -2.0, "asymmetry": 0.21, "isotope": "33S", "quadrupole_coupling_size_MHz": 3.36, "highest_NQR_line_MHz": 1.69}}}, "structure": {"cell": {"a": 3.808, "b": 12.4, "c": 12.893}, "sites": [["Sr", "4c", 0, 0.1107, 0.25], ["Sc", "8f", 0, 0.3651, 0.0673], ["S", "4a", 0, 0, 0], ["S", "4c", 0, 0.4343, 0.25], ["S", "8f", 0, 0.2678, 0.61]], "relaxed_in": "r²SCAN", "starting_structure": "a calculated one from the Alexandria database"}, "ground_state": {"method": "r²SCAN", "program": "dft", "energy_above_hull_meV_per_atom": 27, "magnetic_order": "none"}, "notes_on_the_results": {"notes": ["Where the asymmetry is near 1, Vzz's sign and axis say little.", "The remaining notes are on the crystal's structure and ground state.", "The crystal lies 27 meV per atom above another structure of this formula, a measured one (COD 2106989) in space group Pnma."]}, "run_times": {"this_property": ["r²SCAN single point with electric field gradients (14 atoms, 180 k-points): 16 s on 4 vCPUs (AMD EPYC)."]}}